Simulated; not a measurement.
{"formula": "AsO2", "space_group": "Pnma", "property": "surface energy and band edges", "of": {"face": "(1 0 1)", "termination": "As, with 2 O at 0.73 Å beneath it as cut"}, "method": {"name": "r²SCAN+rVV10 on a slab, with HSE06 for the band edges that are marked so", "program": "our DFT code", "known_error": "In our tests on ten faces, ionisation energies were on average 0.4 eV off in HSE06 and 0.8 in r²SCAN, and up to 1.1 and 1.7 too low (MgO), and seven faces' affinities 0.3 and 0.4 eV off on average, and up to 0.9 and 1.2; the surface energy is untested."}, "notes": ["The cut parts groups that share a corner in the crystal, and leaves the bridging O on only one of them. Such a face may bond again in a way that wasn't found, and lie much lower.", "The band edges are the crystal's own, and leave out the face's states in the gap.", "Layers, chains or molecules can stay where the learned potential left them, with forces under the limit, so the outer atoms' moves are unsure.", "The cut isn't flat, but goes round some atoms.", "The cut breaks 3.4 As–O (1.83 Å) bonds per nm², for the two new faces together.", "The slab is bare and stoichiometric. A learned potential (PET-OMat) chose its cut and starting positions, from which r²SCAN+rVV10 relaxed it, with its middle held. A reconstruction may have been missed.", "The remaining notes are on the crystal's structure and ground state.", "The gap in r²SCAN+rVV10 is typically 20 to 30% too narrow, by our tests."], "caution": "Some of these results are doubtful; see the notes after them.", "values": {"surface_energy_J_per_m2": 0.67, "ionisation_energy_eV": 7.89, "electron_affinity_eV": 3.4, "ionisation_energy_hse06_eV": 8.49, "electron_affinity_hse06_eV": 2.95, "gap_at_face_eV": 2.85, "filled_surface_states_above_valence_top_eV": 0.91, "empty_surface_states_below_conduction_bottom_eV": 0.73, "tensile_surface_stress_averaged_over_directions_N_per_m": -0.8, "outer_atoms_move_out_from_slab_middle_A": {"As": -1.02}}, "structure": {"cell": {"a": 8.458, "b": 5.242, "c": 7.251}, "sites": [["As", "4c", 0.0722, 0.25, 0.1731], ["As", "4c", 0.2665, 0.25, 0.8044], ["O", "4c", 0.2495, 0.25, 0.0555], ["O", "4c", 0.4069, 0.25, 0.4434], ["O", "8d", 0.0846, 0.5045, 0.321]], "relaxed_in": "r²SCAN+rVV10", "starting_structure": "a measured one from the Crystallography Open Database", "slab": {"atoms": 72, "thickness_A": 16.5, "surface_cell": {"a": 5.24, "b": 11.14, "gamma": 90.0}}}, "ground_state": {"method": "r²SCAN+rVV10", "program": "our DFT code", "energy_above_hull_meV_per_atom": 0, "magnetic_order": "none"}, "notes_on_the_results": {"notes": ["Relaxing moves As atoms by up to 1.1 Å, so the values are of a face that has rearranged, and may no longer end as it was cut.", "The face's states suggest that broken As–O bonds are left dangling, and a face that rebonds can have a far lower energy and other band edges.", "The remaining notes are on the crystal's structure and ground state.", "Only estimates put some other structures of this formula higher, so one may still be lower. They rest partly on a stored DFT result in ABINIT's r²SCAN, shifted by a fit to the scale of our DFT code's r²SCAN+rVV10, and partly on structures that a learned potential relaxed, and DFT didn't."]}, "run_times": {"this_property": ["The learned potential PET-OMat, first guess at the structure, which DFT may not use (24 atoms): 13 s on 4 vCPUs (Intel Xeon).", "The learned potential PET-OMat, screening and relaxations of candidate slabs, 4 runs: from 4.4 min (at most 128 atoms, 1 face) to 25 min (at most 128 atoms, 12 faces) on 16 vCPUs (AMD EPYC), summing to 52 min.", "Our DFT code, r²SCAN+rVV10 relaxation in a fixed cell, 6 runs (cell with vacuum): from 21 s (48 atoms, 12 k-points, 7 steps) to 46 s (72 atoms, 8 k-points, 8 steps) on 16 vCPUs (AMD EPYC), summing to 3.6 min.", "Our DFT code, r²SCAN+rVV10 single point, 8 runs (cell with vacuum): from 12 s (48 atoms, 6 k-points) to 29 s (72 atoms, 8 k-points) on 16 vCPUs (AMD EPYC), summing to 2.6 min.", "Our DFT code, r²SCAN+rVV10 single point, 4 runs: from 13 s (24 atoms, 36 k-points) to 31 s (48 atoms, 6 k-points, cell with vacuum) on 4 vCPUs (AMD EPYC), summing to 81 s.", "Our DFT code, r²SCAN+rVV10 single point with band energies, 3 runs (72 atoms, cell with vacuum): from 50 s to 66 s (both of those: 12 k-points, bands at 22 k-points) on 16 vCPUs (AMD EPYC), summing to 3.0 min.", "Our DFT code, r²SCAN+rVV10 single point with band energies, 2 runs (24 atoms, bands at 1 k-point): 13 s (24 k-points) and 16 s (36 k-points) on 4 vCPUs (AMD EPYC).", "Our DFT code, HSE06 single point with band energies (24 atoms, 24 k-points, bands at 4 k-points): 31 s on 16 vCPUs (AMD EPYC).", "Our DFT code, HSE06 single point, 3 runs (48 atoms, 6 k-points, cell with vacuum): 47 to 98 s each on 16 vCPUs (AMD EPYC), summing to 3.7 min.", "Together these used 18 vCPU-hours.", "These runs were for 3 cuts of its faces together."]}}